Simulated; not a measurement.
{"formula": "CuCoSnS4", "space_group": "Imma", "property": "band gap under pressure", "method": {"name": "r²SCAN, from cells of slightly less and more volume with the shape and atoms relaxed, at 0 K", "program": "dft", "known_error": "In our tests of r²SCAN on nine mostly stiff crystals without moments, the gap's dE/d ln V was on average 1.0 eV from the measured one and its dE/dP 7 meV per GPa, though a soft crystal's error per GPa can be many times that."}, "notes": ["The slopes leave out spin–orbit coupling, which can change them.", "The remaining notes are on the crystal's structure and ground state.", "r²SCAN puts Cu's and Ag's filled d levels too high, so such a compound's gap is typically 0.6 to 1.1 eV too narrow, and can close."], "caution": "Some of these results are doubtful; see the notes after them.", "values": {"gap_slope_with_pressure_meV_per_GPa": 0.1, "gap_slope_with_log_volume_eV": -0.01, "least_direct_gap_slope_with_log_volume_eV": -1.25, "hydrostatic_bulk_modulus_GPa": 95.8}, "structure": {"cell": {"a": 7.002, "b": 7.135, "c": 9.988}, "sites": [["Cu", "4e", 0, 0.25, 0.6321], ["Co", "4c", 0.25, 0.25, 0.25], ["Sn", "4a", 0, 0, 0], ["S", "8h", 0, 0.0318, 0.2519], ["S", "8i", 0.2454, 0.25, 0.4804]], "relaxed_in": "r²SCAN", "starting_structure": "a calculated one from the Alexandria database"}, "ground_state": {"method": "r²SCAN", "program": "dft", "energy_above_hull_meV_per_atom": 3, "band_gap_eV": 0.57, "band_gap_with_spin_orbit_eV": 0.56, "magnetic_order": "none"}, "notes_on_the_results": {"notes": ["With 2% less and more volume (steps of 0.02 in ln V), and the shape and atoms relaxed, the pressure changes by +2.01 and −1.83 GPa, which is a bulk modulus of 95.8 GPa. Each 1% of volume changes a by 0.35%, b by 0.35% and c by 0.30%.", "The r²SCAN gap changes by 0 meV when squeezed and by −1 meV when stretched, so dE/d ln V is −0.01 eV and dE/dP is 0.1 meV per GPa.", "The least direct gap changes by +25 meV when squeezed and by −25 meV when stretched, so its dE/d ln V is −1.25 eV and its dE/dP is 13.1 meV per GPa.", "A slope of under 1 eV in the volume is within the method's error, so even its sign is unsure."]}, "run_times": {"this_property": ["r²SCAN relaxation in a fixed cell, 6 runs (14 atoms, 144 k-points): from 15 s (1 step) to 21 s (4 steps) on 16 vCPUs (AMD EPYC), summing to 1.8 min.", "r²SCAN single point with band energies, 3 runs (14 atoms, bands at 39 k-points): from 17 s (5×5×5 k-mesh) to 24 s (108 k-points) on 4 vCPUs (AMD EPYC), summing to 58 s.", "Together these used 32 vCPU-minutes."]}}